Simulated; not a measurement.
{"title": "H₂O breaking the last Si–O back bond of (*O)Si(OH)₃, with NH₃ as the proton's relay, on α-quartz SiO₂(0001) with 9.7 geminal silanols per nm² (after 1 H₂O)", "sort": "cleavage of the last back bond", "process": "chemical etching, by neutral molecules or atoms in a vacuum, with no ions, light or solvent", "equation": "(*O)Si(OH)₃ + H₂O(g) + NH₃(g) → *OH + NH₃(g) + Si(OH)₄(g)", "notation": "A star marks an atom that is bound to the rest of the solid, a dot a dangling bond, and (g) one molecule or atom in the gas.", "surface": "α-quartz SiO₂(0001) with 9.7 geminal silanols per nm². The surface had already been through (*O)₂Si(OH)₂ + H₂O(g) → (*O)Si(OH)₃ + *OH. Each earlier step gave the lowest such product that a search found, whatever its barrier.", "molecules": ["H₂O, water", "NH₃, ammonia"], "series": [{"series": "A molecule breaks one of a surface atom's bonds (the etchant: H₂O; the surface: α-quartz SiO₂(0001) with 9.7 geminal silanols per nm²; the site: 1; the bond: to *O (a back bond); the atom's end groups: (OH)₃; the atom's bonds to the solid: 1; the earlier steps: 1 × H₂O)", "what_changes": "the proton's relay", "here": "NH₃"}, {"series": "A molecule breaks one of a surface atom's bonds (the etchant: H₂O; the proton's relay: NH₃; the surface: α-quartz SiO₂(0001) with 9.7 geminal silanols per nm²; the site: 1; the atom's end groups at first: (OH)₂; the kind of bond: one to the solid; the earlier steps' gas: H₂O)", "what_changes": "the number of earlier steps on that atom", "here": "1, (*O)Si(OH)₃, bond to *O (a back bond)"}], "method": {"slab": "The slab was cut from the bulk crystal, with five planes of Si. Its lowest layers are held at the bulk's places, and their cut bonds are capped with OH. Its top was annealed with the learned potential PET-MAD-S 1.6, and r²SCAN+rVV10 then chose among several forms. For this record DFT relaxed all but the 56 held atoms of the slab's 150 (Si₃₅H₃₀O₈₅), in a periodic cell of 12.88 by 12.88 Å at 120° (1.44 nm²) that is 27.5 Å high. The cell's sides and the held atoms' places were set beforehand, with our DFT code, another plane-wave PAW code.", "dft": "Plane-wave PAW DFT in VASP 6.6.1, with a cutoff of 500 eV, the Γ point alone, Gaussian smearing of 0.01 eV and a dipole correction. Each gas is one molecule in a box, at the same cutoff. The PAW datasets are VASP's H_GW, N_GW_new, O_GW_new and Si, whose projectors are applied in real space on slabs. Structures were converged on r²SCAN+rVV10's own forces, to 0.03 eV/Å unless a doubt says otherwise, by our optimiser, in which a learned potential only chooses the next point. Each energy is then a single point from a fresh start, with its total moment held at a whole number. Where a closed shell on a slab had orbitals that polarise easily, or a narrow gap, a start with opposed moments was tried too, and a triplet if that won, if the gap was narrow or, in r²SCAN+rVV10, if one atom had filled and empty levels close together. A molecule with a small gap was tried at other total moments. Other methods began from r²SCAN+rVV10's moments, and on a slab kept an open shell's total. The lowest state is given, and that search can miss a lower one. The values in HSE06-D3(BJ), rev-vdW-DF2 and RPBE are such single points on r²SCAN+rVV10's structures, and not those methods' own minima or saddles. RPBE has no dispersion term, so can put a state that dispersion binds, as it does a large adsorbed molecule, far too high. Short launches in RPBE start each run, seed its spins, and print the charges of r²SCAN+rVV10's orbitals, which they then hold still. Their energies and forces, of which VASP can warn, aren't used. HSE06's exact exchange is on VASP's coarser grid (PRECFOCK = Fast), which by an estimate puts about 1% of such cases off by 0.02 to 0.05 eV, or over 10% of a small value.", "search": "Paths were searched with the potential PET-MAD (PET-MAD-S 1.6, learned from r²SCAN without spin), with D3(BJ) added. From 1 choice of reacting atoms it relaxed 179 poses with the bonds half made, tried to climb from 36 of them to saddles, and drove the bonds from 16 other starts, and found 6 paths, repeats included. 5 of the lowest paths were then tried in DFT. The record gives one that runs downhill from the gas if there is one, and otherwise the lowest, preferring those without side reactions. Each saddle has a negative curvature in DFT, and was followed down on both sides. A lower path, or another reaction altogether, may exist. Any barrier between the gas and the path's start wasn't searched for in DFT. Beside those counts, a second search from 40 new starts, with another learned potential, offered DFT two further paths. The path that is given came from it. The lowest product was also sought by a second search, from new starts. Adsorbed forms were then sought again, by 236 relaxations on PET-MAD, this time also keeping those in which a proton passes to a base. DFT relaxed 3 of the new forms.", "clusters": "A value “on a cluster” is the slab's in HSE06-D3(BJ), plus the named method's less HSE06-D3(BJ)'s on H15NO6Si3, which is cut from each structure around the reacting atoms, with H on its 6 cut bonds. A gas is its own cluster. Those runs are PySCF's, all-electron and scalar-relativistic (X2C), with density fitting and no counterpoise correction. The functionals are in x2c-TZVPPall with added diffuse functions, and the VV10 and rVV10 terms are evaluated on densities that were converged without them. CCSD(T) is on restricted Hartree–Fock orbitals in x2c-TZVPPall, with a frozen core, and without the empty natural orbitals that MP2 and HSE06 hardly fill. MP2 adds those orbitals and the step to x2c-QZVPPall with diffuse functions, without extrapolating. Whatever the cluster leaves out, such as most of a molecule's binding by dispersion, stays the hybrid's. As a test of the cut, the change from r²SCAN+rVV10 to HSE06-D3(BJ) in the barrier differs by 0.04 eV between cluster and slab, or 4% of that value. In six steps of deposition, ωB97M-V's values on a cluster lay a mean 0.07 eV (6%) from its values on the whole slab in our DFT code, mostly binding more, and 0.19 eV (25%) for one adsorption.", "zero_point_terms": "They are harmonic, from the vibrations of 16 atoms at and around the reacting bonds, with all the others held. DFT's are from central differences of 0.03 Å, which soften the turning of an X–H, so that a free H₂'s or HF's reads up to about 200i cm⁻¹. "}, "known_errors": ["Where 17 saddles from the same search were set against experiments, mostly for small molecules on silicon and metals, r²SCAN+rVV10's energy from the gas was off by 0.38 eV on average (70% of their mean size), and too low in 16. Against seven measured activation energies of eliminations from silanes, halodisilanes and germanes in the gas, r²SCAN+rVV10 with zero-point terms was off by 0.18 eV on average (8%), and missed our mark on the changes between like reactions (0.28 eV off, or about 100% of their mean size). On those molecules ωB97M-V (7%) and CCSD(T) (5%) met our marks. The highest step of one atom's removal didn't predict the measured activation energies of eight whole etches of Si and SiO₂, and missed our mark. Three of those, all by halogens or their atoms, had a stage for which no path to a stable product was found, and the other five were off by 0.8 eV on average (about 80%). These checks, and any counts of repeated searches, are from calculations in our DFT code, another code. The quickest 26 of 28 steps that were searched afresh in both codes had the same sort of outcome, though in one a search found only a part of the path. Their r²SCAN+rVV10 barriers and other energies differed by a mean 0.018 eV (under 2%), and by at most 0.05 eV but for two reaction energies (0.13 and 0.28 eV), whose searches probably found different products. The other 2 weren't compared.", "In a random 44 steps with a whole barrier, a harder search from another seed moved that by a mean 0.04 eV (3%), and lowered no highest saddle by over 0.05 eV, but in two it found only a barrier 0.3 or 0.5 eV (5 or 48%) higher. Of eight with a partial or stray path, it lowered one by 1.05 eV (75% of those barriers' mean). Of 11 with no barrier, it gave a saddle in one. ", "Energies are electronic ones, extrapolated to no smearing, with no zero-point, thermal or entropy terms and no spin–orbit coupling. They hold for this slab and coverage, and the slab's size wasn't varied for this case.", "A lower adsorbed form may still lie nearby. ", "A surface that earlier steps prepared may not be in its lowest form. "], "reacting_bonds": {"mechanism_searched": "The reacting Si atom gains OH, and the O atom from which it parts gains H. The proton goes by way of NH₃, which takes it and gives up one of its own.", "site_and_mechanism": "by a relay", "bonds_to_form": ["Si85–O151", "N154–H152", "O78–H155"], "bonds_to_break": ["O151–H152", "N154–H155", "Si85–O78"]}, "outcome": "Three saddles were found on the path. The step's largest rise is from the adsorbed complex to the products apart.", "values": [{"quantity": "barrier", "definition": "The energy of saddle 3 less that of the adsorbed complex. It's the path's largest rise from a minimum to a later saddle. The path itself starts 0.19 eV above the latter, and no barrier between those two was calculated. Each method takes its own largest such value, among the sound states that it calculated, so in RPBE it's from the adsorbed complex to saddle 2.", "eV": {"r²SCAN+rVV10": 0.91, "CCSD(T) on a cluster": 0.95, "HSE06-D3(BJ)": 0.99, "rev-vdW-DF2": 0.93, "RPBE": 1.04, "ωB97M-V on a cluster": 0.93}}, {"quantity": "saddle's energy from the gas", "definition": "The energy of saddle 3 less that of the reactants apart. It's negative where the saddle lies below the gas's level. Each method takes its own largest such value, among the sound states that it calculated, so in RPBE it's from the reactants apart to saddle 2.", "eV": {"r²SCAN+rVV10": -0.4, "CCSD(T) on a cluster": -0.15, "HSE06-D3(BJ)": -0.28, "rev-vdW-DF2": -0.35, "RPBE": 0.43, "ωB97M-V on a cluster": -0.2}}, {"quantity": "reverse barrier, with further reactions", "definition": "The energy of saddle 3 less that of the path's end. It's the largest such rise on the way back from the path's end. Each method takes its own largest such value, among the sound states that it calculated, so in RPBE it's from the path's end to saddle 2. It isn't that of the equation as written, since other bonds have changed too (in the path's end, H149–N154 formed).", "eV": {"r²SCAN+rVV10": 0.39, "CCSD(T) on a cluster": 0.37, "HSE06-D3(BJ)": 0.49, "rev-vdW-DF2": 0.5, "RPBE": 0.92, "ωB97M-V on a cluster": 0.37}}, {"quantity": "largest rise", "definition": "Each method's own largest rise from one state to a later one, between the reactants and the products, among the states that it calculated. In r²SCAN+rVV10 it's from the adsorbed complex to the products apart.", "eV": {"r²SCAN+rVV10": 2.21, "CCSD(T) on a cluster": 1.97, "HSE06-D3(BJ)": 2.12, "rev-vdW-DF2": 2.05, "RPBE": 1.04, "ωB97M-V on a cluster": 1.99}}, {"quantity": "adsorption energy", "definition": "The energy of the adsorbed complex less that of the reactants apart. It's negative where the gas binds, before it reacts. Only places near the reacting sites were searched.", "eV": {"r²SCAN+rVV10": -1.31, "CCSD(T) on a cluster": -1.1, "HSE06-D3(BJ)": -1.27, "rev-vdW-DF2": -1.27, "RPBE": -0.61, "ωB97M-V on a cluster": -1.13}}, {"quantity": "reaction energy", "definition": "The energy of the products apart less that of the reactants apart. It's negative where the step releases energy. The surface after was relaxed from this path's end, and may not be in its lowest form.", "eV": {"r²SCAN+rVV10": 0.9, "CCSD(T) on a cluster": 0.86, "HSE06-D3(BJ)": 0.85, "rev-vdW-DF2": 0.77, "RPBE": -0.14, "ωB97M-V on a cluster": 0.86}}, {"quantity": "reaction energy before anything leaves, with further reactions", "definition": "The energy of the path's end less that of the reactants apart. It isn't that of the equation as written, since other bonds have changed too (in the path's end, H149–N154 formed).", "eV": {"r²SCAN+rVV10": -0.79, "CCSD(T) on a cluster": -0.53, "HSE06-D3(BJ)": -0.77, "rev-vdW-DF2": -0.84, "RPBE": -0.49, "ωB97M-V on a cluster": -0.57}}, {"quantity": "desorption energy of what leaves, with further reactions", "definition": "The energy of the products apart less that of the path's end. It includes the surface's relaxation afterwards, and no barrier to it was searched for. It isn't that of the equation as written, since other bonds have changed too (in the path's end, H149–N154 formed).", "eV": {"r²SCAN+rVV10": 1.69, "CCSD(T) on a cluster": 1.39, "HSE06-D3(BJ)": 1.62, "rev-vdW-DF2": 1.62, "RPBE": 0.35, "ωB97M-V on a cluster": 1.43}}], "notes": ["Where two minima follow each other on the path, the saddle between them wasn't located. They can differ in conformation or in bonding.", "A separate search over sites and conformers found no product of this equation alone that lies more than 0.05 eV below this path's.", "No rate is given, since the barrier or the vibrations that were calculated don't support one."], "states": {"about": "All of these are r²SCAN+rVV10's, unless a key names another method. An atom's number is its place in the cell, and a bonded neighbour is any atom within about 1.3 times the sum of the covalent radii, which at a saddle can be a mere contact. Energies count from the surface before the step, with any arriving gas far away. An imaginary wavenumber is from DFT's curvature along a direction that the optimiser's model gave, so its size is roughly a lower limit. Stiff vibrations are the harmonic ones above 1300 cm⁻¹, of the atoms around the reacting bonds alone. A slab's gap and edges are those of the whole thin slab at its k-points, surface states and underside included, so they aren't the material's own. Where a molecule has no bound empty level, its LUMO is a state of its box. The dipole is the whole cell's, and is positive where its positive end is on top. Bader's charges are from VASP's smooth valence density, in basins that critic2 found, and in tests lay up to 0.23 e from those of our DFT code (about 6% of Si's, and 10% of H's). ", "in_order": [{"state": "the surface before the step", "is": "a minimum", "lengths_Å": {"Si85–O78": 1.63}, "stiff_vibrations_per_cm": [3459, 3663, 3856], "bonded_neighbours_Å": {"O78": "Si66 1.63, Si85 1.63", "Si85": "O140 1.62, O120 1.63, O148 1.63, O78 1.63"}, "bader_charges_e": {"O78": -1.63, "Si85": 3.23}, "gap_eV": {"r²SCAN+rVV10": 6.3, "HSE06-D3(BJ)": 7.48}, "band_edges_from_the_vacuum_eV": {"r²SCAN+rVV10": {"highest_filled": -7.94, "lowest_empty": -1.64}, "HSE06-D3(BJ)": {"highest_filled": -8.87, "lowest_empty": -1.38}}, "dipole_e_Å": 0.17, "angles_deg": {"Si85–O78–Si66": 146}}, {"state": "the first arriving gas", "is": "a molecule of H₂O", "lengths_Å": {"O151–H152": 0.96}, "stiff_vibrations_per_cm": [1629, 3778, 3882], "bonded_neighbours_Å": {"O151": "H152 0.96, H153 0.96", "H152": "O151 0.96"}, "bader_charges_e": {"O151": -1.25, "H152": 0.62}, "homo_lumo_gap_eV": {"r²SCAN+rVV10": 7.19, "HSE06-D3(BJ)": 7.95}}, {"state": "the second arriving gas", "is": "a molecule of NH₃", "lengths_Å": {"N154–H155": 1.01}, "stiff_vibrations_per_cm": [1663, 1665, 3449, 3570, 3574], "bonded_neighbours_Å": {"N154": "H156 1.01, H155 1.01, H157 1.01", "H155": "N154 1.01"}, "bader_charges_e": {"N154": -1.23, "H155": 0.41}, "homo_lumo_gap_eV": {"r²SCAN+rVV10": 6.21, "HSE06-D3(BJ)": 6.75}}, {"state": "the adsorbed complex", "is": "a minimum off the path, the lowest that was found with the gas whole, which may lie at another site", "energy_eV": -1.31, "lengths_Å": {"N154–H152": 1.71, "O151–H152": 1.01, "N154–H155": 1.02, "O151–H147": 1.39, "H153–O126": 1.82}, "bonded_neighbours_Å": {"O126": "H133 0.98, Si91 1.62", "H147": "O140 1.07", "O151": "H153 0.98, H152 1.01", "H152": "O151 1.01", "H153": "O151 0.98", "N154": "H157 1.01, H156 1.02, H155 1.02", "H155": "N154 1.02"}, "bader_charges_e": {"O126": -1.5, "H147": 0.69, "O151": -1.37, "H152": 0.67, "H153": 0.7, "N154": -1.29, "H155": 0.46, "sum over the atoms from the gas": 0.07}, "gap_eV": {"r²SCAN+rVV10": 5.6, "HSE06-D3(BJ)": 6.69}, "dipole_e_Å": 0.07}, {"state": "the path's start", "is": "a minimum", "energy_eV": -1.12, "lengths_Å": {"Si85–O151": 3.48, "N154–H152": 1.73, "O78–H155": 5.54, "O151–H152": 1.01, "N154–H155": 1.01, "Si85–O78": 1.64}}, {"state": "saddle 1", "is": "a saddle", "energy_eV": -0.88, "lengths_Å": {"Si85–O151": 1.97, "N154–H152": 1.37, "O78–H155": 5.47, "O151–H152": 1.15, "N154–H155": 1.02, "Si85–O78": 1.72}, "angles_deg": {"H152–O151–Si85": 112, "O78–Si85–O151": 178, "O151–H152–N154": 176, "H155–N154–H152": 115, "N154–H155–O78": 63, "Si85–O78–H155": 34}, "bonded_neighbours_Å": {"O78": "Si66 1.60, Si85 1.72", "Si85": "O120 1.65, O148 1.66, O140 1.66, O78 1.72, O151 1.97", "O151": "H153 0.96, H152 1.15, Si85 1.97", "H152": "O151 1.15", "N154": "H156 1.02, H155 1.02, H157 1.03", "H155": "N154 1.02"}, "bader_charges_e": {"O78": -1.61, "Si85": 3.23, "O151": -1.35, "H152": 0.62, "N154": -1.28, "H155": 0.46}, "gap_eV": {"r²SCAN+rVV10": 6.14, "HSE06-D3(BJ)": 7.11}, "dipole_e_Å": 0.81}, {"state": "intermediate 1", "is": "a minimum", "energy_eV": -0.94, "lengths_Å": {"Si85–O151": 1.82, "N154–H152": 1.09, "O78–H155": 5.39, "O151–H152": 1.52, "N154–H155": 1.02, "Si85–O78": 1.76}}, {"state": "intermediate 2", "is": "a minimum", "energy_eV": -0.97, "lengths_Å": {"Si85–O151": 1.79, "N154–H152": 1.08, "O78–H155": 4.15, "O151–H152": 1.61, "N154–H155": 1.02, "Si85–O78": 1.8}}, {"state": "saddle 2", "is": "a saddle", "energy_eV": -0.6, "lengths_Å": {"Si85–O151": 1.69, "N154–H152": 1.04, "O78–H155": 4.13, "O151–H152": 1.87, "N154–H155": 1.03, "Si85–O78": 2.44}, "angles_deg": {"H152–O151–Si85": 96, "O78–Si85–O151": 176, "O151–H152–N154": 150, "H155–N154–H152": 106, "N154–H155–O78": 123, "Si85–O78–H155": 44}, "bonded_neighbours_Å": {"O78": "Si66 1.60", "Si85": "O140 1.63, O120 1.64, O148 1.64, O151 1.69", "O151": "H153 0.96, Si85 1.69", "H152": "N154 1.04", "N154": "H156 1.02, H155 1.03, H152 1.04, H157 1.04", "H155": "N154 1.03"}, "bader_charges_e": {"O78": -1.53, "Si85": 3.21, "O151": -1.42, "H152": 0.56, "N154": -1.31, "H155": 0.54}, "gap_eV": {"r²SCAN+rVV10": 5.84, "HSE06-D3(BJ)": 6.73}, "dipole_e_Å": 0.78}, {"state": "intermediate 3", "is": "a minimum", "energy_eV": -0.68, "lengths_Å": {"Si85–O151": 1.65, "N154–H152": 1.03, "O78–H155": 4.26, "O151–H152": 1.92, "N154–H155": 1.03, "Si85–O78": 3.04}}, {"state": "intermediate 4", "is": "a minimum", "energy_eV": -0.83, "lengths_Å": {"Si85–O151": 1.62, "N154–H152": 1.02, "O78–H155": 1.85, "O151–H152": 4.03, "N154–H155": 1.04, "Si85–O78": 3.65}}, {"state": "saddle 3", "is": "a saddle", "energy_eV": -0.4, "lengths_Å": {"Si85–O151": 1.62, "N154–H152": 1.02, "O78–H155": 1.06, "O151–H152": 4.23, "N154–H155": 1.54, "Si85–O78": 3.76}, "angles_deg": {"H152–O151–Si85": 53, "O78–Si85–O151": 143, "O151–H152–N154": 108, "H155–N154–H152": 109, "N154–H155–O78": 157, "Si85–O78–H155": 78}, "imaginary_wavenumber_per_cm": 206, "bonded_neighbours_Å": {"O78": "H155 1.06, Si66 1.61", "Si85": "O140 1.61, O151 1.62, O148 1.63, O120 1.66", "O151": "H153 0.96, Si85 1.62", "H152": "N154 1.02", "N154": "H157 1.02, H152 1.02, H156 1.02", "H155": "O78 1.06"}, "bader_charges_e": {"O78": -1.53, "Si85": 3.22, "O151": -1.46, "H152": 0.44, "N154": -1.29, "H155": 0.66}, "gap_eV": {"r²SCAN+rVV10": 6.26, "HSE06-D3(BJ)": 7.36}, "dipole_e_Å": 0.35}, {"state": "the path's end", "is": "a minimum", "energy_eV": -0.79, "lengths_Å": {"Si85–O151": 1.62, "N154–H152": 1.03, "O78–H155": 1.07, "O151–H152": 4.41, "N154–H155": 2.99, "Si85–O78": 3.81}, "bonded_neighbours_Å": {"O78": "H155 1.07, Si66 1.61", "Si85": "O140 1.60, O151 1.62, O148 1.63, O120 1.66", "O151": "H153 0.96, Si85 1.62", "H152": "N154 1.03", "N154": "H157 1.02, H156 1.02, H152 1.03, H149 1.10", "H155": "O78 1.07"}, "bader_charges_e": {"O78": -1.51, "Si85": 3.22, "O151": -1.47, "H152": 0.55, "N154": -1.36, "H155": 0.69}, "gap_eV": {"r²SCAN+rVV10": 5.79, "HSE06-D3(BJ)": 6.79}, "dipole_e_Å": 0.6, "other_bonds_since_the_reactants": "H149–N154 formed, and O77–H149 parted"}, {"state": "the surface after the step", "is": "a minimum", "lengths_Å": {"O78–H155": 0.98}, "stiff_vibrations_per_cm": [3427], "bonded_neighbours_Å": {"O78": "H155 0.98, Si66 1.63", "H155": "O78 0.98"}, "bader_charges_e": {"O78": -1.5, "H155": 0.7}, "gap_eV": {"r²SCAN+rVV10": 6.23, "HSE06-D3(BJ)": 7.41}, "band_edges_from_the_vacuum_eV": {"r²SCAN+rVV10": {"highest_filled": -8.13, "lowest_empty": -1.9}, "HSE06-D3(BJ)": {"highest_filled": -9.06, "lowest_empty": -1.65}}, "dipole_e_Å": -0.03}, {"state": "the first leaving gas", "is": "a molecule of NH₃", "lengths_Å": {"N154–H152": 1.01}, "stiff_vibrations_per_cm": [1661, 1662, 3443, 3564, 3565], "bonded_neighbours_Å": {"H152": "N154 1.01", "N154": "H157 1.01, H156 1.01, H152 1.01"}, "bader_charges_e": {"H152": 0.39, "N154": -1.2}, "homo_lumo_gap_eV": {"r²SCAN+rVV10": 6.21, "HSE06-D3(BJ)": 6.76}}, {"state": "the second leaving gas", "is": "a molecule of SiH₄O₄", "lengths_Å": {"Si85–O151": 1.63}, "stiff_vibrations_per_cm": [3853, 3855, 3862, 3865], "bonded_neighbours_Å": {"Si85": "O148 1.63, O120 1.63, O140 1.63, O151 1.63", "O151": "H153 0.96, Si85 1.63"}, "bader_charges_e": {"Si85": 3.23, "O151": -1.45}, "homo_lumo_gap_eV": {"r²SCAN+rVV10": 7.22, "HSE06-D3(BJ)": 7.94}}]}, "structures": {"about": "Positions in Å of the reacting groups and the atoms that hold them, with the vacuum along +z. The minima and saddles are r²SCAN+rVV10's. The slab is periodic in its plane, so two bonded atoms may be printed a cell apart.", "the path's start": "Si66 4.17 0.95 12.50; O78 3.72 -0.14 13.63; Si85 3.33 -0.31 15.21; O120 4.27 0.67 16.05; H127 4.21 0.58 17.05; O140 3.65 -1.85 15.65; H147 3.13 -2.64 15.45; O148 1.75 0.09 15.44; H149 2.25 -0.89 12.91; H150 1.14 -0.22 14.75; O151 3.88 0.28 18.59; H152 2.98 -0.16 18.59; H153 4.49 -0.36 18.97; N154 1.39 -0.80 18.34; H155 1.33 -1.82 18.33; H156 0.68 -0.47 18.98; H157 1.13 -0.49 17.41", "saddle 1": "Si66 4.15 0.94 12.54; O78 3.67 -0.07 13.69; Si85 3.20 -0.37 15.33; O120 4.34 0.66 15.95; H127 4.25 0.80 16.90; O140 3.64 -1.96 15.16; H147 3.13 -2.72 15.48; O148 1.66 0.25 15.22; H149 2.31 -0.90 12.95; H150 1.25 0.08 14.34; O151 2.63 -0.77 17.16; H152 1.53 -1.10 17.20; H153 3.17 -1.46 17.56; N154 0.20 -1.42 17.17; H155 0.00 -2.40 17.01; H156 -0.30 -1.15 18.01; H157 -0.22 -0.90 16.39", "saddle 2": "Si66 4.15 0.80 12.58; O78 3.75 -0.29 13.69; Si85 2.91 -0.16 15.97; O120 4.23 0.81 16.04; H127 4.33 1.28 16.87; O140 3.05 -1.77 15.76; H147 3.44 -2.07 14.93; O148 1.57 0.52 15.30; H149 2.41 -0.82 13.19; H150 1.33 0.17 14.40; O151 2.33 -0.17 17.56; H152 0.79 -1.17 17.20; H153 2.92 -0.62 18.17; N154 0.22 -1.74 16.54; H155 0.88 -2.23 15.93; H156 -0.38 -2.41 17.02; H157 -0.38 -1.11 15.97", "saddle 3": "Si66 4.15 0.93 12.53; O78 3.83 0.10 13.88; Si85 4.16 0.40 17.62; O120 5.45 1.45 17.53; H127 5.21 2.39 17.48; O140 4.81 -1.08 17.53; H147 5.52 -1.27 16.89; O148 3.10 0.75 16.43; H149 1.98 -0.70 13.51; H150 3.41 0.62 15.51; O151 3.31 0.58 18.98; H152 2.18 -1.63 15.55; H153 3.66 0.20 19.78; N154 3.04 -1.98 15.11; H155 3.62 -0.88 14.20; H156 3.70 -2.06 15.88; H157 2.82 -2.93 14.83", "the path's end": "Si66 4.12 0.91 12.49; O78 3.66 -0.09 13.68; Si85 4.07 0.25 17.45; O120 5.29 1.37 17.50; H127 5.02 2.29 17.39; O140 4.75 -1.20 17.49; H147 5.39 -1.44 16.78; O148 3.12 0.54 16.15; H149 1.16 -1.06 14.65; H150 3.43 0.30 15.22; O151 3.03 0.43 18.68; H152 -0.06 -0.90 15.82; H153 3.32 0.17 19.55; N154 0.93 -1.16 15.72; H155 2.73 -0.55 13.42; H156 1.56 -0.53 16.24; H157 1.08 -2.12 16.00"}, "notes_on_the_results": {"doubts": ["By the path's end, H149–N154 formed, and O77–H149 parted too. The equation doesn't show that, and the energies include it."]}, "run_times": ["search for the lowest product with the learned potential PET-MAD and D3(BJ), 3 runs (150 to 157 atoms): 655 to 799 s each on 16 vCPUs (AMD EPYC).", "relaxations with the learned potential PET-MAD and D3(BJ) (150 atoms): 854 s on 8 vCPUs (Intel Xeon).", "search for the step's paths with the learned potential PET-MAD and D3(BJ) (157 atoms): 15,148 s on 16 vCPUs (AMD EPYC).", "starts for a second search with the learned potential PET-MAD and D3(BJ) (157 atoms): 960 s on 8 vCPUs (AMD EPYC).", "searches for saddles and their ends with a learned potential, and not DFT (157 atoms): 255 s on one shared H100.", "single points on a second search's paths with the learned potential PET-MAD and D3(BJ) (157 atoms): 317 s on 4 vCPUs (AMD EPYC).", "first guesses at the step's saddles with the learned potential PET-MAD and D3(BJ) (153 atoms): 720 s on 16 vCPUs (AMD EPYC).", "relaxations with a learned potential, and not DFT (144 atoms): 30 s on one shared H100.", "checks of the proposed structures with the learned potential PET-MAD and D3(BJ) (153 atoms): 65 s on 8 vCPUs (AMD EPYC).", "search for adsorbed complexes with the learned potential PET-MAD and D3(BJ), 2 runs (157 atoms): 1,276 to 1,599 s each on 16 vCPUs (AMD EPYC).", "single points of a molecule or a capped cluster in HSE06-D3(BJ), ωB97M-V, r²SCAN+rVV10, in a triple-zeta basis, in PySCF, 11 runs (3 to 25 atoms): 8 to 303 s each on 8 vCPUs (AMD EPYC).", "CCSD(T) of a molecule or a capped cluster in a triple-zeta basis, with MP2 in a quadruple-zeta one, in PySCF, 6 runs (18 to 25 atoms): 480 to 2,430 s each on 16 vCPUs (AMD EPYC, Intel Xeon).", "CCSD(T) of a molecule or a capped cluster in a triple-zeta basis, with MP2 in a quadruple-zeta one, in PySCF, 5 runs (3 to 12 atoms): 6 to 71 s each on 8 vCPUs (AMD EPYC)."]}